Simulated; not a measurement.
{"material": "amorphous Hf₆₈Sr₃₂ oxide", "family": "amorphous high-κ oxides", "design": {"base": "Hf", "second": "Sr", "second_percent": 32, "third": null, "third_percent": 0, "fourth": null, "fourth_percent": 0, "nitrogen": 0}, "nominal_atomic_percent": {"Hf": 25.37, "O": 62.69, "Sr": 11.94}, "method": "One cell of this glass, which learned potentials quenched from the melt and DFT then relaxed. One cell's values scatter about the glass's. Springs kept the hot anions from pairing. So fast a quench leaves more disorder than a real glass has, and the composition may really crystallise or unmix. VASP then calculated the cells in r²SCAN+rVV10 at one k-point, without spin. A cell counts as relaxed if no force is over 0.15 eV/Å. A learned potential proposes how the ions follow a strain or a field, and directions in which it slides are pinned. That can leave one cell's modulus a fifth too high. The moduli are Voigt's averages, an upper bound. Neighbours are counted within 1.32 times the cation's usual distance to its three nearest anions, and their means are over the cations. The mean bond length averages each kind of bond's median. The formation energy is from the elements' crystals and molecules, whose runs had their own cutoff and k-meshes, with no correction. The electrons' responses are plain r²SCAN's. The spectrum is of independent electrons on a finer mesh, with the empty bands raised by HSE06's shift. Tauc's line is fitted where α is 30,000 to 200,000 per cm, and no gap is given where it ends well below the cells' lowest transitions. The index is at 633 nm, from ε∞ in a finite field, with that spectrum's dispersion.", "check_against_measurements": {"summary": "Against measurements on dense films and bulk glasses of oxides and oxynitrides, this method's mean error, and its root-mean-square error in a change, were: density 1% low and 5% (45 cases); Young's modulus 18% low and 21% (29 cases); index 1% high and 3% (34 cases); dielectric constant κ 3% low and 37% (76 cases); Tauc gap 13% low and 23% (31 cases, and 1 with no value). Over amorphous materials of all sorts, they were 1% high and 2% for 50 bond lengths, and 1% high and 13% for 53 coordination numbers. No formation energy or thermal conductivity was compared.", "properties": {"density": {"bar": "met", "least_change_taken_as_resolved": "12%"}, "Young's modulus": {"bar": "missed, with an error in a change of 21% (23% among films), against a bar of 11% and 64% for predicting no change", "least_change_taken_as_resolved": "26%"}, "refractive index": {"bar": "missed, with an error in a change of 4.1% among films, against a bar of 3.5% and 19% for predicting no change", "least_change_taken_as_resolved": "7%"}, "dielectric constant κ": {"bar": "missed, with an error in a change of 37% (45% among films), against a bar of 15% and 90% for predicting no change", "least_change_taken_as_resolved": "57%"}, "Tauc gap": {"bar": "missed, with an error in a change of 23%, against a bar of 9% and 39% for predicting no change", "least_change_taken_as_resolved": "26%"}, "mean bond length": {"bar": "missed, with an error in a change of 2.7% among films, against a bar of 2% and 22% for predicting no change", "least_change_taken_as_resolved": "4%"}, "mean coordination number": {"bar": "missed, with an error in a change of 13% (15% among films), against a bar of 10% and 69% for predicting no change", "least_change_taken_as_resolved": "17%"}}}, "atoms_in_the_cell": {"Hf": 25, "O": 62, "Sr": 12}, "density_g_per_cm3": 7.768, "youngs_modulus_gpa": 117.519, "mean_coordination": 6.432, "mean_bond_length_angstrom": 2.279, "formation_energy_ev_per_atom": -3.633, "static_dielectric_constant": 16.793, "refractive_index": 1.976, "tauc_gap_ev": 5.589, "bulk_modulus_gpa": 95.47, "shear_modulus_gpa": 45.38, "electronic_dielectric_constant": 3.796, "hse06_gap_between_levels_at_gamma_ev": 5.359, "failures": [], "structure_from_the_learned_potential": {"cubic_cell_side_angstrom": 11.187, "positions_angstrom": {"Hf": [[0.556, 8.986, 7.971], [0.352, 6.575, 5.151], [10.703, 1.336, 8.255], [2.357, 0.442, 9.408], [1.965, 8.006, 10.88], [9.091, 6.175, 3.294], [3.39, 2.898, 3.925], [0.157, 5.258, 1.377], [8.678, 7.134, 6.94], [8.297, 10.26, 8.927], [10.774, 10.934, 0.52], [6.247, 4.722, 5.417], [7.939, 1.42, 6.491], [5.222, 1.557, 0.315], [0.355, 8.626, 2.526], [2.7, 4.57, 6.472], [6.058, 1.02, 3.936], [5.168, 9.773, 10.355], [5.957, 6.754, 11.05], [1.959, 2.004, 1.291], [6.271, 8.22, 4.147], [3.244, 10.253, 2.46], [2.817, 8.632, 5.187], [5.488, 10.534, 7.166], [0.273, 5.246, 8.714]], "O": [[10.307, 7.961, 4.002], [10.388, 7.015, 1.713], [9.526, 5.672, 8.109], [1.596, 0.049, 1.337], [0.621, 5.049, 6.502], [9.314, 4.532, 1.815], [11.137, 5.222, 3.552], [6.266, 9.377, 8.658], [10.774, 7.88, 6.631], [8.737, 8.366, 8.539], [7.027, 5.984, 6.916], [1.773, 9.993, 3.87], [10.704, 3.294, 8.587], [3.709, 2.884, 1.77], [7.61, 5.759, 10.903], [7.608, 10.663, 6.971], [5.216, 5.885, 9.474], [0.39, 0.976, 10.214], [1.625, 7.496, 3.878], [9.172, 10.13, 10.722], [10.109, 1.479, 6.258], [4.662, 9.124, 6.103], [4.209, 11.018, 8.7], [10.357, 10.416, 8.167], [2.419, 8.598, 1.59], [9.478, 6.105, 5.333], [5.889, 3.187, 10.739], [0.776, 7.313, 9.202], [2.548, 6.899, 6.203], [6.669, 10.26, 3.673], [6.439, 0.254, 10.523], [10.761, 5.243, 10.609], [7.602, 8.316, 5.604], [1.814, 9.716, 9.553], [4.657, 4.692, 6.747], [3.175, 1.832, 10.666], [2.231, 4.688, 8.513], [9.59, 1.238, 1.14], [7.38, 3.301, 6.661], [1.815, 9.668, 6.589], [10.289, 10.212, 2.467], [0.24, 8.919, 0.403], [8.086, 1.328, 4.473], [1.896, 6.12, 0.644], [5.04, 5.709, 1.184], [6.522, 8.711, 0.165], [1.552, 2.101, 3.288], [0.524, 3.279, 1.011], [7.56, 7.464, 2.847], [5.445, 6.428, 4.592], [7.776, 4.728, 4.031], [8.651, 1.249, 8.602], [4.286, 10.784, 0.747], [2.762, 2.653, 5.841], [3.954, 8.134, 10.385], [5.846, 0.972, 6.034], [6.375, 1.521, 1.962], [5.446, 3.117, 4.187], [4.232, 8.784, 3.549], [4.029, 0.665, 3.628], [2.883, 4.739, 4.332], [1.486, 1.045, 7.803]], "Sr": [[3.597, 4.46, 10.56], [9.525, 3.124, 10.838], [3.488, 6.443, 2.75], [10.051, 2.516, 3.079], [4.822, 7.036, 7.497], [9.434, 7.392, 10.656], [7.695, 10.57, 1.416], [6.721, 4.131, 1.861], [9.713, 3.995, 6.233], [6.975, 4.429, 8.845], [9.118, 9.969, 4.734], [1.444, 0.701, 5.416]]}}, "structure_relaxed_by_dft": {"cubic_cell_side_angstrom": 11.162, "positions_angstrom": {"Hf": [[0.55, 8.971, 7.956], [0.354, 6.557, 5.138], [10.679, 1.33, 8.248], [2.357, 0.439, 9.373], [1.962, 7.981, 10.852], [9.07, 6.173, 3.289], [3.37, 2.89, 3.907], [0.156, 5.246, 1.377], [8.66, 7.128, 6.935], [8.242, 10.255, 8.937], [10.746, 10.916, 0.527], [6.225, 4.712, 5.411], [7.917, 1.42, 6.485], [5.235, 1.535, 0.288], [0.364, 8.62, 2.523], [2.686, 4.546, 6.463], [6.041, 1.031, 3.936], [5.154, 9.724, 10.318], [5.951, 6.727, 11.028], [1.958, 2.009, 1.269], [6.249, 8.217, 4.149], [3.236, 10.24, 2.444], [2.809, 8.618, 5.169], [5.482, 10.5, 7.143], [0.266, 5.233, 8.698]], "O": [[10.287, 7.944, 3.989], [10.37, 7.004, 1.715], [9.493, 5.654, 8.093], [1.611, 0.047, 1.324], [0.615, 5.04, 6.505], [9.291, 4.536, 1.819], [11.108, 5.207, 3.554], [6.238, 9.32, 8.619], [10.735, 7.877, 6.612], [8.705, 8.359, 8.533], [7.008, 5.977, 6.893], [1.757, 9.968, 3.848], [10.669, 3.288, 8.584], [3.707, 2.88, 1.761], [7.603, 5.722, 10.888], [7.59, 10.637, 6.965], [5.213, 5.855, 9.452], [0.409, 0.948, 10.183], [1.62, 7.483, 3.859], [9.158, 10.104, 10.713], [10.091, 1.464, 6.241], [4.663, 9.1, 6.059], [4.21, 10.981, 8.682], [10.323, 10.393, 8.155], [2.418, 8.581, 1.58], [9.459, 6.101, 5.324], [5.91, 3.167, 10.704], [0.773, 7.29, 9.177], [2.533, 6.886, 6.184], [6.654, 10.246, 3.684], [6.462, 0.22, 10.461], [10.725, 5.249, 10.594], [7.584, 8.308, 5.601], [1.839, 9.678, 9.52], [4.64, 4.684, 6.74], [3.194, 1.815, 10.634], [2.224, 4.669, 8.507], [9.563, 1.251, 1.127], [7.354, 3.302, 6.633], [1.804, 9.654, 6.568], [10.27, 10.212, 2.473], [0.245, 8.905, 0.4], [8.069, 1.34, 4.46], [1.893, 6.103, 0.64], [5.034, 5.678, 1.188], [6.541, 8.678, 0.134], [1.538, 2.099, 3.265], [0.526, 3.279, 0.982], [7.537, 7.465, 2.834], [5.417, 6.422, 4.587], [7.756, 4.729, 4.032], [8.617, 1.256, 8.582], [4.309, 10.748, 0.742], [2.758, 2.636, 5.827], [3.964, 8.077, 10.377], [5.836, 0.981, 6.032], [6.358, 1.505, 1.954], [5.43, 3.114, 4.169], [4.225, 8.772, 3.525], [4.01, 0.665, 3.63], [2.856, 4.732, 4.328], [1.483, 1.051, 7.774]], "Sr": [[3.591, 4.445, 10.54], [9.444, 3.163, 10.821], [3.49, 6.429, 2.747], [10.022, 2.51, 3.083], [4.814, 7.021, 7.484], [9.399, 7.389, 10.643], [7.678, 10.523, 1.432], [6.7, 4.103, 1.88], [9.681, 3.993, 6.219], [6.965, 4.411, 8.812], [9.12, 9.956, 4.759], [1.406, 0.702, 5.386]]}}, "run_times": ["melt and quench on the learned potential PET-MAD-S 1.6 (with VASP's single points, to correct its pressure), 6 runs (99 to 102 atoms): 5,325 to 9,504 s each on 4 vCPUs (AMD EPYC).", "r²SCAN+rVV10 relaxation in VASP, 6 runs (99 to 102 atoms): 486 to 2,251 s each on 16 vCPUs (AMD EPYC).", "r²SCAN response to a field in VASP, 4 runs (99 to 102 atoms): 961 to 2,230 s each on 16 vCPUs (AMD EPYC, Intel Xeon).", "r²SCAN+rVV10 force constants in VASP, 4 runs (99 to 102 atoms): 626 to 901 s each on 16 vCPUs (AMD EPYC, Intel Xeon).", "r²SCAN+rVV10 elastic constants in VASP, 6 runs (99 to 102 atoms): 941 to 2,155 s each on 16 vCPUs (AMD EPYC, Intel Xeon).", "HSE06 levels in VASP, 4 runs (99 to 102 atoms): 264 to 425 s each on 16 vCPUs (AMD EPYC, Intel Xeon).", "r²SCAN optical spectrum in VASP, 4 runs (99 to 102 atoms): 766 to 1,046 s each on 16 vCPUs (AMD EPYC)."]}